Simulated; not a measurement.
{"reaction": "ZrF4(NCMe) → ZrF4 + MeCN", "what": "Loss of NCMe from (acetonitrile)tetrafluorozirconium as a neutral molecule, in the gas", "ligands": {"NCMe": "acetonitrile"}, "about": "Each species is calculated as one uncharged molecule in vacuum, in its lowest form found, whatever its form in a real solid, liquid or vapour. Molecules are chosen to fill series, and some have never been made.", "series": ["Loss of NCMe from MF4(NCMe) as a neutral molecule, in the gas", "Loss of L from ZrF4L as a neutral molecule, in the gas", "Loss of NCMe from Zr(NCMe)Z4 as a neutral molecule, in the gas"], "method": {"program": "The DFT code, in Gaussian basis sets, with all electrons and scalar relativity (X2C).", "structures": "Shapes, conformers and spins were searched with the learned potential OrbMol-v2. The lowest few of each spin were then relaxed in PBE0-D3(BJ), which also gave the harmonic vibrations. That used x2c-TZVPPall on C and H, and the energies' basis on other atoms.", "energies": "Single points on those structures, each with a search for lower electronic states, in x2c-TZVPPall (quadruple zeta from K on) with added diffuse functions, and with no counterpoise correction. Open shells are unrestricted, and so is a singlet where that lowers it. Each species has the spin that is lowest in ωB97M-V, which is the main method. ωB97M(2) is a double hybrid.", "CCSD(T)": "On restricted Hartree–Fock orbitals, in x2c-TZVPPall, plus MP2's change on going to x2c-QZVPPall with added diffuse functions. Hf to Hg instead have cc-pwCVTZ-PP and cc-pwCVQZ-PP, with core potentials. The valence is correlated, with any shells just under it, and the rest is frozen. It isn't extrapolated to a complete basis.", "thermal_terms": "An ideal gas at 1 bar, of rigid rotors with PBE0-D3(BJ)'s unscaled harmonic vibrations. The entropy of modes under about 100 cm⁻¹ is damped by Grimme's formula. Only one conformer counts, so entropies and free energies of floppy molecules are rough. All the methods share these terms, and the spin–orbit shift.", "charges_and_bond_orders": "Intrinsic charges and spin populations come from the DFT code's own form of intrinsic atomic orbitals, and bond orders are Wiberg–Mayer indices in similar orbitals.", "spin_orbit_coupling": "Its shift is that of self-consistent two-component PBE0, in a triple-zeta basis with spin–orbit core potentials on heavy atoms. A light degenerate radical has its first-order lowering instead, and a free F, Cl or Br atom has its hydride's shift plus that lowering (an atom's from the DFT code's built-in PBE atom)."}, "check_against_measurements": "This reaction counts as unchecked, as the check had too few cases like it. On 25 measured binding enthalpies of neutral ligands (mostly CO on transition metals, and amines and ethers on group 13), ωB97M-V is off by a mean of 13 kJ/mol (12%), and misses the marks that were set beforehand.", "check_of_the_search": "Of 139 random reactions that were searched again, with 2.5 times the effort and other random starts, 0 of 263 species and 2 of 32 saddles came out over 4 kJ/mol lower. The largest fall in a barrier was 41 kJ/mol (13%). The reaction enthalpies moved by a mean of 0.1 kJ/mol (0.04%). That leaves out 1 whose repeat hadn't ended.", "products_less_reactants": {"enthalpy_at_298_K_kJ_per_mol": {"ωB97M-V": 71.1, "PBE0-D3(BJ)": 67.6, "r²SCAN-D4": 70.4, "ωB97M(2)": 71.9, "CCSD(T)": 73.2}, "agreement": "The 5 values agree on its sign. They span 6 kJ/mol, or 8% of ωB97M-V's.", "its_parts_kJ_per_mol": {"ωB97M-V electronic energy": 76.6, "spin–orbit shift": 0.0, "PBE0-D3(BJ) zero-point energy": -3.8, "heating to 298 K": -1.6}, "PBE0-D3(BJ)_entropy_at_298_K_J_per_mol_K": 126, "ωB97M-V_Gibbs_energy_at_1_bar_kJ_per_mol": {"298 K": 34, "500 K": 5, "700 K": -22}, "D3(BJ)_dispersion's_part_of_PBE0's_value_kJ_per_mol": 6.4}, "the_broken_bond_in_PBE0-D3(BJ)": {"ligand": "NCMe", "distances_Å": {"Zr–N": 2.448}, "bond_order": 0.26, "relaxed_force_constant_N_per_m": 66, "ligand's_intrinsic_charge_e": 0.15, "ligand's_Bader_charge_e": 0.06, "electronic_energy_to_part_the_unrelaxed_fragments_kJ_per_mol": 95, "their_relaxation_afterwards_kJ_per_mol": {"the rest": -22, "the ligand": 0}}, "ceilings_on_the_rate": {"method": "A rough ceiling, as no path was searched: the equilibrium constant, times the rate at which the two products would rejoin if every collision of hard spheres 5 Å across did so, and at most kT/h. A barrier to rejoining, a change of spin or the need to line up makes the real rate lower, perhaps by powers of ten. It's the forward rate alone, in the high-pressure limit, so a small molecule at a reactor's pressure can be far slower, and a surface far faster. The rates aren't checked against measurements, and an error of 10 kJ/mol changes one 8-fold at 300 °C. The methods share their entropies, whose error can be tenfold too, and isn't in the spread.", "200 °C": {"log10_of_the_rate_per_s": {"ωB97M-V": 8.8, "PBE0-D3(BJ)": 9.2, "r²SCAN-D4": 8.9, "ωB97M(2)": 8.7, "CCSD(T)": 8.6}, "spread_across_methods_in_powers_of_ten": 0.6, "in_ωB97M-V": {"set_by": "the products' parting", "ΔH_kJ_per_mol": 68, "log10_of_the_prefactor_of_exp(−ΔH/RT)_per_s": 16.4}}, "300 °C": {"log10_of_the_rate_per_s": {"ωB97M-V": 10.2, "PBE0-D3(BJ)": 10.5, "r²SCAN-D4": 10.3, "ωB97M(2)": 10.1, "CCSD(T)": 10.0}, "spread_across_methods_in_powers_of_ten": 0.5, "in_ωB97M-V": {"set_by": "the products' parting", "ΔH_kJ_per_mol": 67, "log10_of_the_prefactor_of_exp(−ΔH/RT)_per_s": 16.3}}, "400 °C": {"log10_of_the_rate_per_s": {"ωB97M-V": 11.2, "PBE0-D3(BJ)": 11.5, "r²SCAN-D4": 11.2, "ωB97M(2)": 11.1, "CCSD(T)": 11.0}, "spread_across_methods_in_powers_of_ten": 0.4, "in_ωB97M-V": {"set_by": "the products' parting", "ΔH_kJ_per_mol": 65, "log10_of_the_prefactor_of_exp(−ΔH/RT)_per_s": 16.2}}}, "species": [{"species": "ZrF4(NCMe)", "name": "(acetonitrile)tetrafluorozirconium", "formula": "C2H3F4NZr", "spin": "singlet", "starts_relaxed": {"by the learned potential": 48, "by DFT, until clearly higher": 2}, "in_PBE0-D3(BJ)": {"bonds_to_the_centre": [{"ligand": "F", "count": 4, "distances_Å": {"Zr–F": 1.91}, "bond_order": 0.79, "relaxed_force_constant_N_per_m": 367, "ligand's_intrinsic_charge_e": -0.52}, {"ligand": "NCMe", "count": 1, "distances_Å": {"Zr–N": 2.448}, "bond_order": 0.26, "relaxed_force_constant_N_per_m": 66, "ligand's_intrinsic_charge_e": 0.15}], "angles_degrees": {"F–Zr–F": [100, 117], "F–Zr–N": [80, 180]}, "centre's_charge_e": {"intrinsic": 1.91, "Bader": 2.8}, "dipole_moment_D": 8.64, "highest_filled_level_eV": -10.76, "orbital_gap_eV": 9.76, "zero_point_energy_kJ_per_mol": 144.3, "entropy_at_298_K_J_per_mol_K": 438, "strongest_harmonic_infrared_bands_[cm⁻¹,km/mol]": [[187, 48], [203, 78], [627, 117], [654, 577], [2434, 96]], "atoms_Å": "Zr 0.000 0.000 0.000; F -1.590 -0.952 -0.464; F -0.164 1.497 -1.164; F 1.658 -0.718 -0.619; F 0.018 0.898 1.686; C 0.432 -3.966 3.069; C 0.308 -2.828 2.192; N 0.210 -1.925 1.497; H 0.255 -3.657 4.099; H 1.435 -4.385 2.987; H -0.299 -4.725 2.790"}}, {"species": "ZrF4", "name": "zirconium tetrafluoride", "formula": "F4Zr", "spin": "singlet", "starts_relaxed": {"by the learned potential": 16, "by DFT, until clearly higher": 3}, "in_PBE0-D3(BJ)": {"bonds_to_the_centre": [{"ligand": "F", "count": 4, "distances_Å": {"Zr–F": 1.891}, "bond_order": 0.84, "relaxed_force_constant_N_per_m": 410, "ligand's_intrinsic_charge_e": -0.49}], "angles_degrees": {"F–Zr–F": [109, 110]}, "centre's_charge_e": {"intrinsic": 1.98, "Bader": 2.78}, "dipole_moment_D": 0.0, "highest_filled_level_eV": -12.21, "orbital_gap_eV": 11.0, "zero_point_energy_kJ_per_mol": 21.3, "entropy_at_298_K_J_per_mol_K": 322, "strongest_harmonic_infrared_bands_[cm⁻¹,km/mol]": [[173, 78], [680, 639]], "atoms_Å": "Zr 0.000 0.000 0.000; F -0.240 1.356 -1.296; F 0.973 0.693 1.466; F 0.957 -1.440 -0.766; F -1.689 -0.608 0.596"}}, {"species": "MeCN", "name": "acetonitrile", "formula": "C2H3N", "smiles": "CC#N", "spin": "singlet"}], "run_times": ["search over shapes, conformers and spins, with the learned potential OrbMol-v2, 3 runs (5 to 11 atoms): 12 to 64 s each on 4 vCPUs (AMD EPYC).", "PBE0-D3(BJ) relaxations and vibrations, in the DFT code (11 atoms): 146 s on 8 vCPUs (AMD EPYC).", "single points in four functionals, with PBE0's charges and bond orders, in the DFT code (11 atoms): 102 s on 8 vCPUs (AMD EPYC).", "PBE0-D3(BJ) relaxations and vibrations, in the DFT code, 2 runs (5 to 6 atoms): 22 to 250 s each on 4 vCPUs (AMD EPYC).", "single points in four functionals, with PBE0's charges and bond orders, in the DFT code, 2 runs (5 to 6 atoms): 14 to 74 s each on 4 vCPUs (AMD EPYC).", "PBE0 single points without and with spin–orbit coupling, in the DFT code, 3 runs (5 to 11 atoms): 4 to 19 s each on 4 vCPUs (AMD EPYC).", "CCSD(T) in a triple-zeta basis, and MP2 in a quadruple-zeta one, in the DFT code (11 atoms): 178 s on 16 vCPUs (AMD EPYC).", "CCSD(T) in a triple-zeta basis, and MP2 in a quadruple-zeta one, in the DFT code (5 atoms): 29 s on 8 vCPUs (AMD EPYC).", "CCSD(T) in a triple-zeta basis, and MP2 in a quadruple-zeta one, in the DFT code (6 atoms): 6 s on 4 vCPUs (AMD EPYC).", "PBE0-D3(BJ) single points of the two unrelaxed fragments, in the DFT code (5 atoms): 12 s on 4 vCPUs (Intel Xeon)."]}